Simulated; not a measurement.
{"formula": "YAg", "space_group": "Pm-3m", "property": "relaxed structure and ground state", "method": {"name": "LDA", "program": "dft", "in_general": "The crystal is relaxed with density functional theory in a plane-wave PAW code, using LDA, the local density approximation, with spin. DFT starts from a learned potential's guess (PET-MAD or PET-OMat) where that lies near the starting structure, and from the starting structure too where the guess goes far. A few collinear magnetic orders are tried wherever a moment survives, and the relaxation keeps the starting symmetry unless such an order lowers it. All this is at 0 K, for perfectly ordered crystals, without zero-point energy, spin–orbit coupling, a Hubbard U or long-range dispersion forces.", "caveats": ["Its PAW files were made for PBE, and in tests two programs' LDA formation energies typically differed by 0.01 eV per atom, and by 0.02 in oxides."]}, "values": {"volume_Å3_per_atom": 22.16, "density_g_per_cm3": 7.37, "formation_energy_eV_per_atom": -0.367, "band_gap_eV": 0.0, "magnetic_order": "none"}, "structure": {"cell": {"a": 3.539}, "sites": [["Y", "1a", 0, 0, 0], ["Ag", "1b", 0.5, 0.5, 0.5]], "relaxed_in": "LDA", "starting_structure": "a measured one from the Crystallography Open Database", "before_relaxation": {"space_group": "Pm-3m", "cell": {"a": 3.61}, "sites": [["Y", "1a", 0, 0, 0], ["Ag", "1b", 0.5, 0.5, 0.5]]}}, "measured": ["Measured at an unlisted temperature: a = 3.610 Å (IMD special report series 10, 303, 1964; COD 1509564). The relaxed volume is 5.8% smaller."], "notes_on_the_results": {"notes": ["Relaxed YAg: space group Pm-3m, 2 atoms in the primitive cell, 22.16 Å³ per atom, 7.37 g/cm³", "Neighbours: Y has 8 Ag at 3.06 Å and 6 Y at 3.54 Å. Ag has 8 Y at 3.06 Å and 6 Ag at 3.54 Å.", "Formation energy: −0.367 eV per atom, from hcp Y (space group P6_3/mmc) and fcc Ag (space group Fm-3m).", "Magnetism: no moments. No lower state came from starting with parallel or opposed spins.", "Band gap (LDA): none, so it is a metal. The density of states at the Fermi level, averaged over about 0.1 eV, is 0.59 per eV per atom."]}, "run_times": {"this_calculation": ["LDA single point, 10 runs: from 1 s (2 atoms, 256 k-points, spin-polarised) to 8 s (4 atoms, 864 k-points, spin-polarised, light settings) on 4 vCPUs, summing to 28 s.", "LDA relaxation, 2 runs (2 atoms): 3 s (4,394 k-points, 2 steps) and 8 s (2,048 k-points, 5 steps) on 4 vCPUs.", "LDA single point with band energies (2 atoms, 11×11×11 k-mesh, bands at 176 k-points): 3 s on 4 vCPUs (Intel Xeon).", "Together these used 2.8 vCPU-minutes."]}}